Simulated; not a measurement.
{"formula": "KI", "space_group": "Pm-3m", "property": "effective masses", "method": {"name": "r²SCAN+rVV10 without spin–orbit coupling or phonons, as the bare bands' conductivity masses, averaged over each edge's carriers at 300 K", "program": "The DFT code and BoltzTraP2 26.3.1", "known_error": "In our tests against HSE06 with spin–orbit coupling, r²SCAN's mean masses were 8% off for the electrons of 12 semiconductors and 13% off for the holes of nine, which were mostly too light."}, "notes": ["The distance to the next band is the least at one k-point, among the states within 0.1 eV of the edge.", "Spin–orbit coupling on its heavy atoms can change the masses markedly.", "The remaining notes are on the crystal's structure and ground state.", "A real form can lie above another if it is made at high pressure or temperature. DFT can also misrank two forms, as r²SCAN puts rutile above anatase, and hcp Co above bcc.", "The gap of a halide in r²SCAN+rVV10 is typically 25 to 35% too narrow, by our tests."], "values": {"electron_mass_mₑ": 0.31, "electron_density_of_states_mass_mₑ": 0.3, "effective_density_of_conduction_states_at_300_K_per_cm3": 4.1e+18, "conduction_bottom_at": "Γ", "distance_to_the_next_conduction_band_eV": 0.98, "hole_mass_mₑ": 0.85, "hole_density_of_states_mass_mₑ": 2.8, "effective_density_of_valence_states_at_300_K_per_cm3": 1.2e+20, "valence_top_at": "M", "distance_to_the_next_valence_band_eV": 1.4}, "measured": ["Measured on KI (phase not stated): electron mass 0.536 m_e (polaron mass, at 5 K or lower, cyclotron resonance).", "Measured on KI (rock salt, Fm-3m): electron mass 0.54 m_e (polaron mass)."], "structure": {"cell": {"a": 4.238}, "sites": [["K", "1a", 0, 0, 0], ["I", "1b", 0.5, 0.5, 0.5]], "relaxed_in": "r²SCAN+rVV10", "starting_structure": "a calculated one from the Materials Project"}, "ground_state": {"method": "r²SCAN+rVV10", "program": "dft", "energy_above_hull_meV_per_atom": 41, "magnetic_order": "none"}, "notes_on_the_results": {"notes": ["The remaining notes are on the crystal's structure and ground state.", "The crystal lies 41 meV per atom above another structure of this formula, a measured one (COD 9008654) in space group Fm-3m."]}, "run_times": {"this_property": ["r²SCAN+rVV10 single point with band energies, 6 runs (2 atoms, 108 k-points): from 6 s (bands at 40 k-points) to 12 s (bands at 320 k-points) on 4 vCPUs (AMD EPYC), summing to 53 s.", "BoltzTraP2, band interpolation and Boltzmann transport (2 atoms, 4 bands, 578 irreducible k-points): 31 s on 4 vCPUs (AMD EPYC).", "Together these used 5.6 vCPU-minutes."]}}